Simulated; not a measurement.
{"formula": "Na2Eu2Ti3O10", "space_group": "I4/mmm", "property": "plasma frequency and Fermi velocity", "method": {"name": "r²SCAN", "program": "The DFT code and BoltzTraP2 26.3.1", "known_error": "In our tests on 28 metals, its plasma frequencies missed the measured ones by 13% in the median and were mostly too high, most of all in the magnets Fe and FeSn, at 1.7 and 2.6 times the measured."}, "notes": ["BoltzTraP2 interpolated the bands from 273 irreducible k-points. The sums over the Fermi surface are at 300 K, without spin–orbit coupling. The plasma frequency is Drude's, unscreened. All electrons are taken to have one mean free path λ, which isn't calculated. Correlations that make electrons heavier are left out.", "r²SCAN puts europium's filled 4f states too high, so the real crystal may be a semiconductor, with no Fermi surface.", "These are the figures of the magnetic order that is given, and can change much with that order.", "The remaining notes are on the crystal's structure and ground state.", "r²SCAN can make the volume of a compound of divalent Eu 5% too small. It also binds trivalent Eu too weakly, by about 0.6 eV for each Eu atom beyond its usual error, in our test against measurement.", "r²SCAN can choose the wrong magnetic order in a metal."], "caution": "Some of these results are doubtful; see the notes after them.", "values": {"plasma_frequency_eV": 0.75, "rms_fermi_velocity_1e5_m_per_s": 0.81, "resistivity_times_mean_free_path_1e-16_ohm_m2": 94.0, "lowest_plasma_frequency_eV": 0.05, "highest_plasma_frequency_eV": 0.91, "resistivity_times_mean_free_path_along_best_axis_1e-16_ohm_m2": 62.7, "resistivity_times_mean_free_path_along_worst_axis_1e-16_ohm_m2": null, "spin_polarisation_of_current_percent": 100}, "structure": {"cell": {"a": 3.82, "c": 28.251}, "sites": [["Na", "4e", 0, 0, 0.2885], ["Eu", "4e", 0, 0, 0.4248], ["Ti", "2a", 0, 0, 0], ["Ti", "4e", 0, 0, 0.1463], ["O", "4c", 0, 0.5, 0], ["O", "4e", 0, 0, 0.0674], ["O", "4e", 0, 0, 0.208], ["O", "8g", 0, 0.5, 0.1317]], "relaxed_in": "r²SCAN", "starting_structure": "a calculated one from the Materials Project"}, "ground_state": {"method": "r²SCAN", "program": "dft", "energy_above_hull_meV_per_atom": 59, "magnetic_order": "ferromagnetic", "kind_of_order_is_decided_in_this_method": false}, "notes_on_the_results": {"notes": ["The plasma frequency is 0.91 eV in the ab plane and 0.05 along c, with a root mean square of 0.75.", "The resistivity times λ is 62.7 × 10⁻¹⁶ Ω m² in the ab plane and 18000 along c, with a harmonic mean of 94.0. A product of over 999 isn't given as a value, since it is only rough, and the k-mesh's noise can make it far too low.", "The mean plasma frequency is 0.75 eV for the majority spin and 0.00 eV for the minority spin, which add in squares. In these sums the two spins have 0.40 and 0.00 states per eV and atom. With one relaxation time, the current's spin polarisation is 100%, in favour of the majority spin.", "A plasma frequency under 0.2 eV may be mostly the k-mesh's noise.", "The remaining notes are on the crystal's structure and ground state.", "Its Eu has a moment of about 6 μB, which marks it as trivalent, or nearly so. The real trivalent ion has no moment in its ground state, since its orbital moment, which is left out here, cancels its spin. r²SCAN also puts its one empty majority-spin 4f level at or just above the Fermi level, which closes any real gap or makes it far too narrow.", "The magnetic order is undecided, since the lowest states are too close to rank with confidence.", "r²SCAN puts europium's filled 4f states too high, which often closes a gap, and then makes its magnetic order unreliable. In that functional the crystal's electrons nearly fill whole bands, so the real one may well be a semiconductor."]}, "run_times": {"this_property": ["r²SCAN single point with band energies, 5 runs (17 atoms, 484 k-points, spin-polarised): from 18 s (bands at 51 k-points) to 54 s (bands at 320 k-points) on 16 vCPUs (AMD EPYC), summing to 3.0 min.", "BoltzTraP2, band interpolation and Boltzmann transport, 3 runs (17 atoms): from 3 s (10 bands, 119 irreducible k-points) to 4 s (10 bands, 273 irreducible k-points) on 4 vCPUs (AMD EPYC), summing to 11 s.", "Together these used 49 vCPU-minutes."]}}